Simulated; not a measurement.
{"what": "The passage of one H₂O molecule from the gas through graphene with a six-atom hole (one ring).", "series": ["Gases through graphene with a six-atom hole (one ring) (the gas changes)", "H₂O through openings in graphene (the opening changes)", "H₂O through sheets with a six-atom hole (one ring) (the sheet changes)"], "method": "Plane-wave PAW DFT in VASP 6.6.1, with Gaussian smearing of 0.05 eV, and a correction of the energy for the cell's dipole. Structures, and every value that names no other method, are from r²SCAN+rVV10 on a shifted 2×2 k-mesh, at its own lattice constant. Structures, paths and vibrations are on quicker settings (450 eV, coarser grids and softer datasets), and the values under energies are single points at 500 eV. At each minimum and top the next lower total moment was tried too. So was the next higher, if the free guest and the empty sheet have that much, if moments were opposed, or if the gap for turning a spin was under 1.2 eV. Where a low-lying state had two or more unpaired electrons on separate atoms, one start with those opposed was tried as well. The values of HSE06+D3(BJ), rev-vdW-DF2, RPBE+D3(0) are single points at those structures, from r²SCAN+rVV10's lowest spin state and any of another total within 0.4 eV, and not their own minima or saddles. D3 is added by the library dftd3, with no three-body term. Each value under energies includes the change that r²SCAN+rVV10 gave on a shifted 4×4 k-mesh. The periodic cell is neutral, with one guest, and the sheet free-standing, with no substrate or field. Spin is collinear, with no spin–orbit coupling. Energies are static, with no zero-point or thermal terms, except where they say so.", "search": "The learned potential PET-MAD-S 1.6 proposed the structures. It relaxed the gas from 36 random places and turns within the sheet, each at a fixed height and within 3.0 Å of the defect's middle, and from ten above it. From 0 of the lowest of those in which the gas and the sheet stayed whole, it pulled the gas out to both sides, which gave no whole way through. For its well, r²SCAN+rVV10 also relaxed the gas from just over that middle, in two turns. Minima were relaxed in r²SCAN+rVV10 with every atom free and the cell fixed. No way was tried on which the gas comes out in pieces or changes atoms with the sheet, and reactions weren't searched for, so a lower route or minimum may exist.", "lab_check": "This kind missed four of its five marks against measurements, in r²SCAN+rVV10, one of them only for want of two rates. The barriers out of bilayer silica's cage for Ar, Kr and Xe are 1% under, 11% over and 22% over those that we infer from release temperatures on Ru (Zhong et al., Adv. Funct. Mater. 29, 1806583), so their rise from Ar to Xe is 57% too steep. Ten wells on graphene are 19% deeper in all than values scaled from graphite's, and neon's twice as deep. Three wells' heights are within 4%. Of twelve measured limits on rates through perfect sheets, ten are met, and for two we have no rate. We found no measured barrier for a known vacancy, boundary or hole, so those are unchecked.", "known_errors": "The search can miss a lower path or minimum. Eight random cases were searched again, harder and from another seed: seven gave the same within 2 meV, and one a top 16% higher. In cells 1.8 times as large, three cases on graphene and h-BN had tops and wells within 7%. The other functionals are at the main one's lattice constant, so part of their spread is strain. In graphene and h-BN, RPBE gains about 0.8 eV for each Å by which the sheet's bonds lengthen in all, which can be most of a low barrier, and rev-vdW-DF2 a third of that. On the chalcogenides that turns the relaxations' noise into up to 0.01 eV, or all of helium's well. ", "definitions": "Energies count from the free, relaxed gas and the empty sheet, unless they say otherwise. The path runs from above the sheet to below it. A height is that of the gas's centre of mass over the sheet's middle plane, as that lies about the opening. A well is a minimum in which the gas is whole, and none of its atoms lies within 1.2 times their covalent radii's sum of one of the sheet's. A minimum that fails that test counts as bonded, but for a noble gas's. The energy that is simply called the well's is that of the lowest before the path's first hump, or where the faces are alike, of any deeper one after its last, whose mirror image would come first. One within the opening is any between the first and last humps, and can lie outside the sheet. The contacts are the shortest, and the tightest for the atoms' covalent radii, and needn't be whole shells. An element's widening is the mean move, away from the gas and within the sheet's plane, of its atom that is nearest to the gas and any up to 0.3 Å further. A tilt is the angle of the line from its O to the mean of its H from the upward normal.", "empty_sheet": {"cell": "C66", "lattice_constant_A": 2.456, "faces_are_alike": true, "widest_straight_channel_radius_to_the_nuclei_A": 2.92, "buckling_A": 0.0, "cell_moment_muB": 0, "largest_opposed_moments_in_the_atoms'_spheres_muB": {"r²SCAN+rVV10": [0.58, -0.58], "HSE06+D3(BJ)": [0.58, -0.58], "rev-vdW-DF2": [0.51, -0.51], "RPBE+D3(0)": [0.52, -0.52]}, "about": "It was relaxed from the lowest form that an earlier search, in our DFT code, had found from starts near the plain cut. One whose atoms have hopped to other sites could be lower.", "largest_move_as_the_opening_relaxed_A": 0.09}, "free_gas": {"bonds_A": ["O–H 0.964", "O–H 0.964"], "moment_muB": 0}, "outcome": "There is no barrier to give, as the learned potential found no way on which the gas came through whole and left the sheet's atoms in their places. DFT didn't test that. The search met a minimum in which the gas has broken, 6.91 eV under the free gas in r²SCAN+rVV10, which includes any change in the sheet's own form. The barrier to that wasn't calculated.", "energies": {"well_over_the_free_gas_eV": {"r²SCAN+rVV10": -0.263, "HSE06+D3(BJ)": -0.211, "rev-vdW-DF2": -0.257, "RPBE+D3(0)": -0.257}, "bonded_minimum_over_the_free_gas_eV": {"r²SCAN+rVV10": -6.91, "HSE06+D3(BJ)": -7.25, "rev-vdW-DF2": -7.56, "RPBE+D3(0)": -7.28}}, "agreement": {"well_over_the_free_gas": "The 4 functionals span 0.052 eV (20% of r²SCAN+rVV10's value), and agree on the sign."}, "well": {"height_A": 1.67, "from_the_axis_A": 0.04, "tilt_degrees": 173, "own_bonds_A": ["O–H 0.969", "O–H 0.968"], "closest_contacts_A": ["H to C 2.47", "H to C 2.47", "H to C 2.73", "H to C 2.74"], "bader_charge_e": -0.03, "largest_move_of_a_sheet_atom_A": 0.02, "cell_moment_muB": 0, "largest_opposed_moments_in_the_atoms'_spheres_muB": {"r²SCAN+rVV10": [0.58, -0.58], "HSE06+D3(BJ)": [0.58, -0.58], "rev-vdW-DF2": [0.51, -0.52], "RPBE+D3(0)": [0.52, -0.52]}}, "bonded_minimum": {"height_A": 0.0, "from_the_axis_A": 1.48, "tilt_degrees": 90, "own_bonds_A": ["O–H 2.507", "O–H 2.507"], "closest_contacts_A": ["H to C 1.09", "H to C 1.09", "O to C 1.47", "O to C 1.47"], "bader_charge_e": -0.81, "largest_move_of_a_sheet_atom_A": 0.27, "cell_moment_muB": 0, "largest_opposed_moments_in_the_atoms'_spheres_muB": {"r²SCAN+rVV10": [0.56, -0.56], "HSE06+D3(BJ)": [0.56, -0.56], "rev-vdW-DF2": [0.52, -0.52], "RPBE+D3(0)": [0.52, -0.52]}}, "structures": {"about": "Cartesian positions in Å, from r²SCAN+rVV10, of the guest and then of 24 of the sheet's atoms about its way.", "cell": [[14.737, 0.0, 0.0], [-7.368, 12.762, 0.0], [0.0, 0.0, 14.0]], "empty": ["C -1.22 3.55 0.00", "C 0.00 2.92 0.00", "C 2.46 -2.83 0.00", "C 3.69 -3.55 0.00", "C 2.53 -1.46 0.00", "C 2.53 1.46 0.00", "C 3.68 0.71 0.00", "C 1.22 3.55 0.00", "C 2.46 2.83 0.00", "C 1.23 4.97 0.00", "C 3.68 -0.71 0.00", "C 4.92 -1.42 0.00", "C 4.92 1.42 0.00", "C 3.69 3.55 0.00", "C -3.68 0.71 0.00", "C -2.46 -2.83 0.00", "C -1.22 -3.55 0.00", "C -3.68 -0.71 0.00", "C -2.53 -1.46 0.00", "C -2.53 1.46 0.00", "C -2.46 2.83 0.00", "C 1.23 -4.97 0.00", "C 0.00 -2.92 0.00", "C 1.22 -3.55 0.00"], "well": ["O 0.05 0.00 1.73", "H 0.14 -0.72 1.09", "H -0.17 0.77 1.19", "C -1.23 3.55 0.00", "C 0.00 2.93 0.00", "C 2.46 -2.84 -0.01", "C 3.69 -3.55 -0.01", "C 2.53 -1.46 -0.02", "C 2.53 1.46 -0.01", "C 3.68 0.71 -0.01", "C 1.22 3.55 0.00", "C 2.46 2.83 0.00", "C 1.23 4.97 0.00", "C 3.68 -0.71 -0.01", "C 4.92 -1.42 0.00", "C 4.92 1.42 0.00", "C 3.69 3.55 0.00", "C -3.68 0.71 0.00", "C -2.46 -2.83 0.00", "C -1.22 -3.55 -0.01", "C -3.68 -0.71 0.00", "C -2.53 -1.46 -0.01", "C -2.53 1.46 0.00", "C -2.46 2.84 0.00", "C 1.23 -4.97 0.00", "C 0.00 -2.93 -0.01", "C 1.23 -3.55 -0.01"], "bonded_minimum": ["O -0.84 1.45 0.00", "H 1.57 0.78 0.00", "H -1.46 -0.98 0.00", "C -1.31 3.66 0.00", "C -0.24 2.80 0.00", "C 2.46 -2.82 0.00", "C 3.70 -3.53 0.00", "C 2.56 -1.46 0.00", "C 2.48 1.37 0.00", "C 3.70 0.71 0.00", "C 1.09 3.41 0.00", "C 2.39 2.75 0.00", "C 1.15 4.87 0.00", "C 3.71 -0.72 0.00", "C 4.95 -1.42 0.00", "C 4.94 1.41 0.00", "C 3.63 3.50 0.00", "C -3.50 0.76 0.00", "C -2.47 -2.85 0.00", "C -1.23 -3.58 0.00", "C -3.58 -0.70 0.00", "C -2.43 -1.46 0.00", "C -2.30 1.61 0.00", "C -2.52 2.96 0.00", "C 1.21 -4.96 0.00", "C -0.01 -2.95 0.00", "C 1.22 -3.54 0.00"]}, "run_times": ["r²SCAN+rVV10 relaxations of the perfect sheet's unit in VASP, at eight lattice constants (2 atoms): 292 s on 8 vCPUs (AMD EPYC).", "r²SCAN+rVV10 relaxation in VASP, with any trials of other spin states, 6 runs (66 to 69 atoms): 1,012 to 18,159 s each on 16 vCPUs (AMD EPYC).", "r²SCAN+rVV10 relaxation in VASP, with any trials of other spin states (3 atoms): 185 s on 8 vCPUs (AMD EPYC).", "a search for resting places and paths, by the learned potential PET-MAD-S 1.6 (69 atoms): 362 s on 8 vCPUs (AMD EPYC).", "single points in VASP, with any trials of other spin states, by r²SCAN+rVV10, rev-vdW-DF2, RPBE+D3(0), 3 runs (66 to 69 atoms): 5,691 to 9,013 s each on 16 vCPUs (AMD EPYC, Intel Xeon).", "single points in VASP, with any trials of other spin states, by r²SCAN+rVV10, HSE06+D3(BJ), 3 runs (66 to 69 atoms): 2,341 to 2,584 s each on 32 vCPUs (AMD EPYC, Intel Xeon).", "the guest's vibrations by finite differences, in r²SCAN+rVV10, in VASP (3 atoms): 719 s on 8 vCPUs (AMD EPYC).", "single points in VASP, with any trials of other spin states, by r²SCAN+rVV10, rev-vdW-DF2, RPBE+D3(0) (3 atoms): 199 s on 8 vCPUs (AMD EPYC).", "single points in VASP, with any trials of other spin states, by r²SCAN+rVV10, HSE06+D3(BJ) (3 atoms): 181 s on 8 vCPUs (AMD EPYC).", "single points in VASP, with any trials of other spin states, by r²SCAN+rVV10 (3 atoms): 125 s on 8 vCPUs (AMD EPYC)."]}